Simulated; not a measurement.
{"formula": "Si", "space_group": "Fd-3m", "property": "relaxed structure and ground state", "method": {"name": "BLYP", "program": "dft", "in_general": "The crystal is relaxed with density functional theory in a plane-wave PAW code, using BLYP, a GGA functional, with spin. DFT starts from a learned potential's guess (PET-MAD or PET-OMat) where that lies near the starting structure, and from the starting structure too where the guess goes far. A few collinear magnetic orders are tried wherever a moment survives, and the relaxation keeps the starting symmetry unless such an order lowers it. All this is at 0 K, for perfectly ordered crystals, without zero-point energy, spin–orbit coupling, a Hubbard U or long-range dispersion forces."}, "structure": {"origin_choice": 2, "cell": {"a": 5.533}, "sites": [["Si", "8a", 0.125, 0.125, 0.125]], "relaxed_in": "BLYP", "starting_structure": "a measured one from the Crystallography Open Database", "before_relaxation": {"space_group": "Fd-3m", "origin_choice": 2, "cell": {"a": 5.431}, "sites": [["Si", "8a", 0.125, 0.125, 0.125]]}}, "values": {"volume_Å3_per_atom": 21.17, "density_g_per_cm3": 2.2, "formation_energy_eV_per_atom": 0.0, "band_gap_eV": 0.88, "least_direct_gap_eV": 2.53, "magnetic_order": "none"}, "measured": ["Measured at an unlisted temperature: a = 5.431 Å (Nyman et al., Journal of the American Chemical Society, 2009; COD 4104917). The relaxed volume is 5.7% larger."], "notes_on_the_results": {"notes": ["Relaxed Si: space group Fd-3m, 2 atoms in the primitive cell, 21.17 Å³ per atom, 2.20 g/cm³", "Neighbours: Si has 4 Si at 2.40 Å [tetrahedron].", "Formation energy: 0.000 eV per atom, from Si (space group Fd-3m).", "Magnetism: no moments survive from a start with parallel spins.", "Band gap (BLYP): 0.88 eV, indirect, from Γ to a point near k = (0.84, 0, 0). The least direct gap is 2.53 eV, at L. Here k is in the reciprocal axes of the conventional cell."]}, "run_times": {"this_calculation": ["BLYP single point, 2 runs (2 atoms): 1 s (6×6×6 k-mesh, spin-polarised) and 1 s (1,024 k-points) on 4 vCPUs (Intel Xeon).", "BLYP relaxation (2 atoms, 432 k-points, 5 steps): 1 s on 4 vCPUs (Intel Xeon).", "BLYP single point with band energies, 4 runs (2 atoms, 8×8×8 k-mesh): from 1 s (bands at 19 k-points) to 2 s (bands at 18 k-points) on 4 vCPUs (Intel Xeon), summing to 6 s.", "Together these used 36 vCPU-seconds."]}}